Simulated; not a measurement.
{"formula": "La2Cu3Si", "space_group": "Fmmm", "property": "orbital make-up of the electronic states", "method": {"name": "r²SCAN, with Löwdin's projections of the states", "program": "our DFT code", "known_error": "In our tests on 61 crystals, our DFT code and VASP agreed within 0.05 eV on a centre and 1 point on a share nine times in ten, but another choice of orbitals often changes a share by 10 to 60% of itself, and typically moves a centre by 0.1 eV, or by 0.3 for an early metal's d and 0.7 for a metal's p."}, "notes": ["Our DFT code projects the states on free atoms' orbitals, made orthogonal by Löwdin's method, and our own script averages over energy, so counts and shares are approximate.", "A shell's centre is the mean energy of the middle 80% of its filled states, over all its element's atoms, and its marks are the means around their 10% and 90% points. Its count includes its share of the bonds, so a formally empty shell has one too.", "Energies are from the Fermi level, and states are counted down to −12 eV, or −17 for La 5d and Si 3p. A shell may have gaps between its marks, so its centre is a mean and needn't be a level. Weight in a distant band can pull a mark far out, and the centre too.", "Densities of states are of both spins, and are converged to about 5%, except beside narrow peaks and in dips. Those at the Fermi level are averaged over about 0.1 eV, so beside a steep edge they take in its tail.", "The rest of the states lies in shells that aren't named, such as most elements' outer s, or in no orbital, as between the atoms. Most metals' empty p shells aren't projected on, so their neighbours' counts and shares take in part of that weight.", "The d shell of La is wide enough to take in part of the neighbours' states, so its weight in the filled states and at the Fermi level can be too high.", "The f shell of La is empty in the free atom, so its count is mixed in from other states, and its weight in the filled states and at the Fermi level depends much on the projection."], "structure": {"cell": {"a": 8.102, "b": 8.56, "c": 14.677}, "sites": [["La", "8f", 0.25, 0.25, 0.25], ["La", "8g", 0.2369, 0, 0], ["Cu", "8i", 0, 0, 0.1709], ["Cu", "16m", 0, 0.2438, 0.415], ["Si", "8i", 0, 0, 0.3356]], "relaxed_in": "r²SCAN", "starting_structure": "a calculated one from the Alexandria database"}, "values": {"filled_shells": {"La 5d": {"electrons_per_atom": 2.2, "centre_eV": -2.22, "lower_mark_eV": -5.5, "upper_mark_eV": -0.2}, "La 4f": {"electrons_per_atom": 0.2, "centre_eV": -1.75, "lower_mark_eV": -3.9, "upper_mark_eV": -0.2}, "Cu 3d": {"electrons_per_atom": 9.7, "centre_eV": -3.19, "lower_mark_eV": -3.8, "upper_mark_eV": -2.4}, "Si 3p": {"electrons_per_atom": 3.3, "centre_eV": -2.23, "lower_mark_eV": -4.6, "upper_mark_eV": -0.5}}, "states_at_the_fermi_level_per_eV_per_atom": 0.65, "mean_states_per_eV_per_atom_in_ranges_from_the_fermi_level": {"−1.5 to 0 eV": 0.62, "−0.3 to 0 eV": 0.61, "0 to 0.3 eV": 0.63, "0 to 1.5 eV": 0.74}, "shares_at_the_fermi_level_percent": {"La 5d": 52, "Si 3p": 13, "Cu 3d": 9, "La 4f": 5, "the rest": 21}, "states_at_the_fermi_level_per_eV_per_atom_of_its_element": {"La 5d": 1.03, "La 4f": 0.089, "Cu 3d": 0.12, "Si 3p": 0.52}}, "ground_state": {"method": "r²SCAN", "program": "our DFT code", "energy_above_hull_meV_per_atom": 41, "magnetic_order": "none"}, "notes_on_the_results": {"notes": ["Within 1.5 eV of the Fermi level the density of states, per eV and atom and averaged over about 0.1 eV, is highest (1.00) at +0.90 eV. It stays above half of that from −0.28 to +1.18 eV. Within 1.5 eV of the Fermi level it is lowest (0.38) at the upper end of that range."]}, "run_times": {"this_property": ["Our DFT code, r²SCAN single point with density of states (12 atoms, 7×7×7 k-mesh, 12×12×12 k-mesh for the density of states): 44 s on 16 vCPUs (AMD EPYC)."]}}